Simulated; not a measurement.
{"formula": "SrBi0.5Sb1.5O6", "space_group": "P-31m", "property": "random alloy", "of": {"alloy": "Sr(Bi1-xSbx)2O6", "x": 0.75}, "method": {"name": "r²SCAN on a special quasirandom cell of 126 atoms, at 0 K and without the entropy of mixing; the gap is HSE06's without spin–orbit coupling, self-consistent on one k-point, plus what a dense mesh adds in the end members, and with degenerate band edges averaged", "program": "The DFT code, and icet 4.0 for the arrangement", "known_error": "In our tests on 31 oxides and halides of Zn, Cd, Ga, In, Ge, Sn or Sb, HSE06's gap was nearly always narrower than the measured one, by 0.55 eV on average; in 15 alloys, mostly of tetrahedral semiconductors, its bowing was 0.2 eV off on average."}, "notes": ["In our tests two codes' mixing energies differed by up to 1.3 meV per atom, which here would be 0.03 eV in the interaction parameter.", "The distances are means over each shared site's 6 nearest atoms.", "Coordinates of k are in the reciprocal axes of the conventional cell."], "structure": {"cell": {"a": 5.36, "c": 5.392}, "sites": [["Sr", "1a", 0, 0, 0], [{"Bi": 0.25, "Sb": 0.75}, "2d", "1/3", "2/3", 0.5], ["O", "6k", 0.3758, 0, 0.292]], "relaxed_in": "r²SCAN", "starting_structure": "one between the relaxed SrBi2O6 and SrSb2O6, both begun in the structure of SrBi2O6, which is a measured one from the Crystallography Open Database"}, "values": {"band_gap_eV": 3.67, "band_gap_with_spin_orbit_eV": 3.68, "gap_type": "indirect", "valence_top_at": "near k = (0.33, 0.33, 0.24)", "conduction_bottom_at": "Γ", "least_direct_gap_eV": 3.87, "bowing_at_this_x_eV": 3.43, "end_members_gaps_in_this_structure_eV": {"SrBi2O6": 2.77, "SrSb2O6": 4.83}, "mixing_energy_meV_per_atom": 3.6, "interaction_parameter_eV_per_shared_site": 0.087, "formation_energy_eV_per_atom": -1.93, "density_g_per_cm3": 5.83, "volume_Å3_per_atom": 14.9, "volume_above_vegards_law_percent": 0.0, "mean_nearest_neighbour_distances_Å": {"Bi–O": 2.1, "Sb–O": 2.0}}, "ground_state": {"method": "r²SCAN", "program": "dft", "energy_above_hull_meV_per_atom": 9}, "notes_on_the_results": {"notes": ["Among measured and predicted phases the hull is of SrSb2O6 (P-31m), Sr2Bi2O7 (Imma), BiO2 (C2/c) and solid O2 (C2/m), and lies 5 meV per atom below the end members in this structure, from which the mixing energy is taken.", "The structure is the supercell's average, in SrBi2O6's symmetry, and the atoms lie up to 0.16 Å from its sites. A learned potential took the relaxation's first steps, and DFT finished it.", "The formation energy is relative to fcc Sr (ferromagnetic in r²SCAN, unlike the real metal; the moments lower that metal by about 8 meV per Sr atom), rhombohedral Sb, rhombohedral Bi and O₂ molecules."]}, "run_times": {"this_property": ["r²SCAN single point, 3 runs (9 atoms): from 4 s (4×4×4 k-mesh) to 7 s (7×7×7 k-mesh) on 4 vCPUs, summing to 17 s.", "r²SCAN relaxation (9 atoms, 80 k-points, 4 steps): 18 s on 4 vCPUs (AMD EPYC 7R43).", "r²SCAN single point with band energies, 3 runs (9 atoms, 80 k-points): from 4 s (bands at 66 k-points) to 4 s (bands at 21 k-points) on 4 vCPUs, summing to 12 s.", "r²SCAN+SOC single point with band energies (9 atoms, 4×4×4 k-mesh, bands at 11 k-points): 18 s on 4 vCPUs (Intel Xeon Platinum 8259CL).", "The learned potential PET-MAD, first guess at the structure, which DFT may not use (9 atoms): 9 s on 4 vCPUs (Intel Xeon).", "r²SCAN single point, 4 runs (9 atoms): from 8 s (81 k-points, spin-polarised) to 11 s (112 k-points) on 4 vCPUs (Intel Xeon), summing to 38 s.", "r²SCAN relaxation (9 atoms, 81 k-points, 6 steps): 10 s on 4 vCPUs (Intel Xeon).", "r²SCAN relaxation (126 atoms, 2×2×2 k-mesh, 4 steps): 2.4 min on 16 vCPUs (Intel Xeon).", "r²SCAN single point with band energies, 5 runs (9 atoms): from 4 s (81 k-points, bands at 21 k-points) to 11 s (14 k-points, bands at 2 k-points) on 4 vCPUs, summing to 33 s.", "r²SCAN single point with band energies (126 atoms, 1 k-point, bands at 7 k-points): 92 s on 16 vCPUs (AMD EPYC).", "The learned potential PET-MAD, relaxations of the shaken end members, with the choice of their supercell (126 atoms): 59 s on 4 vCPUs (AMD EPYC).", "HSE06 single point with band energies, 4 runs (9 atoms, bands at 2 k-points): from 13 s (4×4×4 k-mesh) to 18 s (14 k-points) on 16 vCPUs (Intel Xeon), summing to 62 s.", "icet and the learned potential PET-MAD, search for a special quasirandom structure, and its relaxation to start DFT from (126 atoms): 45 s on 4 vCPUs (Intel Xeon).", "r²SCAN+SOC single point with band energies, 2 runs (9 atoms, 14 k-points, bands at 2 k-points): 22 to 24 s each on 4 vCPUs (Intel Xeon).", "HSE06 single point with unfolded bands (126 atoms, 1 k-point, bands at 2 k-points): 48 min on 16 vCPUs (Intel Xeon).", "Together these used 14 vCPU-hours.", "Of these, the runs added for a random alloy's supercell (methods run: r²SCAN, a learned potential, HSE06, r²SCAN+SOC) used 14 vCPU-hours.", "A calculation may also rest on runs that weren't added for it.", "Its runs, timed or not, include those on its pure end members."]}}